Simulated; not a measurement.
{"formula": "NaMgF3", "space_group": "Pnma", "property": "relaxed structure and ground state", "method": {"name": "r²SCAN0", "program": "dft", "in_general": "The crystal is relaxed with density functional theory in a plane-wave PAW code, using r²SCAN0, a hybrid of r²SCAN with a quarter of exact exchange, with spin. DFT starts from a learned potential's guess (PET-MAD or PET-OMat) where that lies near the starting structure, and from the starting structure too where the guess goes far. A few collinear magnetic orders are tried wherever a moment survives, and the relaxation keeps the starting symmetry unless such an order lowers it. All this is at 0 K, for perfectly ordered crystals, without zero-point energy, spin–orbit coupling, a Hubbard U or long-range dispersion forces. Here r²SCAN relaxes each crystal first and searches its magnetic orders. r²SCAN0 then relaxes it again on a coarser k-mesh, and its energy is corrected to the usual mesh by the change that r²SCAN shows between the two. In HSE06, where we tested it, that leaves an error of about 2 meV per atom in an insulator, and up to 20 in a metal. Where both functionals give a crystal no moments and a gap of over 0.15 eV, and r²SCAN shows that the coarser mesh displaces its structure, that is corrected in the same way."}, "values": {"volume_Å3_per_atom": 10.91, "density_g_per_cm3": 3.17, "formation_energy_eV_per_atom": -3.594, "band_gap_eV": 10.87, "least_direct_gap_eV": 10.87, "magnetic_order": "none"}, "structure": {"cell": {"a": 5.446, "b": 7.577, "c": 5.287}, "sites": [["Na", "4c", 0.0513, 0.25, 0.4862], ["Mg", "4a", 0, 0, 0], ["F", "4c", 0.4695, 0.25, 0.594], ["F", "8d", 0.2044, 0.5493, 0.7017]], "relaxed_in": "r²SCAN0", "starting_structure": "a measured one from the Crystallography Open Database", "before_relaxation": {"space_group": "Pnma", "cell": {"a": 5.489, "b": 7.669, "c": 5.362}, "sites": [["Na", "4c", 0.044, 0.25, 0.4906], ["Mg", "4a", 0, 0, 0], ["F", "4c", 0.4727, 0.25, 0.5863], ["F", "8d", 0.2041, 0.547, 0.703]]}}, "measured": ["Measured at 300 K: a = 5.489 Å, b = 7.669 Å and c = 5.362 Å (Mitchell et al., Physics and Chemistry of Minerals, 2007; COD 9010943). The relaxed volume is 3.3% smaller. In the measured cell, the relaxed fractional coordinates put every atom within 0.05 Å of its measured place."], "notes_on_the_results": {"notes": ["Relaxed NaMgF₃: space group Pnma, 20 atoms in the primitive cell, 10.91 Å³ per atom, 3.17 g/cm³", "Neighbours: Na has 8 F at 2.26 to 2.67 Å [1 more F at 3.10 Å]. Mg has 6 F at 1.97 Å [MgF₆ octahedron]. F1 has 2 Mg at 1.97 Å (149° apart) and 2 Na at 2.26 and 2.35 Å. F2 has 2 Mg at 1.97 Å (150° apart) and 3 Na (1 at 2.29, 1 at 2.52 and 1 at 2.67 Å). The shortest Na–Mg distance is 3.09 Å, Na–Na 3.70 Å and Mg–Mg 3.79 Å.", "Formation energy: −3.594 eV per atom, from bcc Na (space group Im-3m), hcp Mg (space group P6_3/mmc) and F₂ molecules.", "Magnetism: no moments.", "r²SCAN had relaxed the crystal to 11.11 Å³ per atom.", "Band gap (r²SCAN0): 10.87 eV, direct, at Γ. On this structure r²SCAN's gap is 8.17 eV, and direct."]}, "run_times": {"this_calculation": ["The learned potential PET-MAD, first guess at the structure, which DFT may not use (20 atoms): 10 s on 4 vCPUs (AMD EPYC).", "r²SCAN single point, 4 runs (20 atoms): from 14 s (18 k-points) to 49 s (200 k-points) on 4 vCPUs (Intel Xeon), summing to 1.8 min.", "r²SCAN relaxation (20 atoms, 36 k-points, 4 steps): 14 s on 4 vCPUs (Intel Xeon).", "r²SCAN0 relaxation (20 atoms, 18 k-points, 5 steps): 26 s on 16 vCPUs (Intel Xeon).", "r²SCAN single point with band energies (20 atoms, 54 k-points, bands at 72 k-points): 5 s on 16 vCPUs (AMD EPYC).", "r²SCAN single point with band energies (20 atoms, 54 k-points, bands at 11 k-points): 17 s on 4 vCPUs (Intel Xeon).", "r²SCAN0 single point (20 atoms, 24 k-points): 13 s on 16 vCPUs (Intel Xeon).", "Together these used 22 vCPU-minutes."]}}